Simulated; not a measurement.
{"material": "amorphous Hf₄₀Zr₄₀Ba₂₀ oxide", "nominal_atomic_percent": {"Ba": 7.14, "Hf": 14.29, "O": 64.29, "Zr": 14.29}, "how_its_cells_were_made": "The learned potential PET-MAD-S 1.6 cooled 6 melts of about 98 atoms (starting temperature 4300 to 4500 K) at 96 to 99 K/ps, with its pressure corrected to DFT's, to 45% of their starting temperature, and then to 300 K in a few ps. VASP, in r²SCAN+rVV10 without spin, then relaxed each glass's atoms and volume at 0 K. Springs kept the hot anions from pairing. So fast a quench leaves more disorder than a real glass has, and the composition may really crystallise or unmix.", "cell": "Number 6 of 6. One cell's values scatter about the glass's.", "atoms_in_the_cell": {"Ba": 7, "Hf": 14, "O": 63, "Zr": 14}, "structure": {"method": "A learned potential's quench, last relaxed in r²SCAN+rVV10 by our DFT code.", "cubic_cell_side_angstrom": 11.138, "positions_angstrom": {"Ba": [[0.2, 8.04, 7.77], [5.21, 10.87, 4.79], [0.04, 4.23, 10.45], [3.74, 5.68, 10.28], [4.08, 9.07, 8.25], [6.91, 7.63, 3.16], [1.89, 1.44, 1.36]], "Hf": [[6.89, 0.02, 8.66], [1.95, 5.01, 2.42], [1.03, 0.37, 8.63], [10.01, 10.77, 10.91], [6.94, 3.86, 9.31], [7.96, 4.31, 1.76], [9.86, 6.93, 1.28], [9.45, 1.91, 8.26], [9.34, 5.39, 7.41], [8.05, 1.06, 2.88], [1.64, 10.18, 5.14], [2.83, 6.53, 5.39], [4.02, 2.18, 8.45], [2.68, 2.61, 4.8]], "O": [[6.71, 0.1, 1.63], [5.37, 8.41, 10.83], [2.97, 6.54, 3.38], [0.17, 5.26, 7.94], [0.09, 1.09, 10.58], [2.93, 2.23, 6.79], [0.75, 2.44, 5.7], [2.37, 7.12, 1.14], [2.23, 4.6, 5.57], [9.16, 5.23, 0.47], [7.38, 9.24, 9.04], [6.43, 5.56, 10.17], [9.7, 8.05, 3.17], [9.53, 0.24, 1.61], [6.18, 5.23, 2.16], [0.33, 9.86, 9.67], [2.3, 7.85, 9.39], [1.26, 9.64, 3.13], [9.05, 2.93, 2.77], [5.2, 2.88, 10.06], [10.75, 9.9, 5.17], [5.79, 0.11, 10.31], [1.8, 10.28, 7.15], [4.77, 9.19, 2.63], [0.85, 7.07, 5.35], [4.25, 0.94, 1.2], [5.32, 3.71, 7.57], [2.59, 0.62, 4.36], [2.82, 0.79, 9.35], [7.63, 10.25, 6.72], [8.79, 6.99, 8.6], [3.78, 6.59, 7.15], [3.07, 8.76, 4.96], [7.33, 1.21, 4.81], [0.31, 2.34, 8.36], [6.88, 4.25, 5.03], [7.34, 2.02, 8.16], [2.87, 9.66, 0.81], [10.01, 4.71, 5.46], [0.18, 5.97, 2.62], [6.53, 7.5, 5.71], [2.68, 3.77, 8.84], [2.18, 4.21, 0.71], [8.76, 5.77, 2.98], [7.41, 4.85, 7.43], [4.7, 5.63, 4.88], [9.11, 3.83, 8.88], [0.03, 6.88, 10.88], [7.55, 3.05, 0.0], [8.68, 0.48, 9.64], [3.44, 3.68, 3.15], [4.89, 2.45, 4.98], [0.96, 3.29, 3.26], [10.27, 0.15, 7.48], [9.07, 2.2, 6.29], [6.51, 2.62, 2.42], [10.73, 9.18, 1.0], [8.36, 10.27, 3.82], [8.17, 7.86, 0.65], [6.13, 7.26, 8.15], [5.25, 0.61, 7.55], [9.26, 7.16, 6.13], [10.08, 0.97, 4.02]], "Zr": [[1.36, 8.38, 11.0], [5.65, 5.81, 6.66], [7.7, 8.18, 7.17], [5.93, 1.8, 0.56], [9.16, 0.08, 5.68], [10.28, 9.94, 2.99], [5.37, 4.1, 3.63], [1.42, 3.75, 7.3], [10.28, 6.49, 4.41], [6.68, 2.69, 6.18], [7.06, 7.49, 10.16], [4.9, 10.11, 0.79], [10.44, 2.96, 4.41], [2.88, 8.45, 2.64]]}}, "density": {"method": "The volume that VASP's r²SCAN+rVV10 gave after the learned potential's quench.", "known_error": "It was 4% from the measured density (root mean square) in 45 oxide glasses and dense films.", "g_per_cm3": 6.9}, "thermal_conductivity": {"method": "Calculated by the harmonic theory of Allen and Feldman, in r²SCAN+rVV10 without spin, by our plane-wave PAW DFT code. That relaxed the cell's atoms again at its volume, to 0.003 eV/Å, and found its force constants by perturbation theory, at 500 eV and Γ. They were interpolated to 4×4×4 wavevectors, with the long-ranged forces of the Born charges. A mode's diffusivity sums its couplings to the others by the heat flux, and we gave that sum's delta function a Gaussian's standard deviation of 1.1 meV, which is four spacings of the lower half of the modes. The modes have Bose–Einstein statistics, and the structure is frozen at every temperature. Anharmonicity, the long free paths of sound waves, any electrons' heat and a film's interfaces are left out.", "known_error": "It usually reads low, and it failed its check on films. For about 55 bulk oxide glasses at room temperature, it gave a median 0.8 of the measured value, and 0.65 to 1.1 for eight in ten. About a quarter of those were measured as diffusivities, which we multiplied by our own heat capacities. For 19 oxide and nitride films the median was 0.8 too, but that range was 0.5 to 1.6, and it predicted the changes between one laboratory's films no better than assuming none. In–Zn and In–Ga–Zn oxides read 0.45 to 0.75, and no oxide of Hf or Zr could be checked. Other temperatures are nearly unchecked, and the cold values can be much lower still, as Si₃N₄'s was at 100 K.", "at_300_k_w_per_m_k": 0.724, "along_x_y_and_z_at_300_k_w_per_m_k": [0.733, 0.706, 0.733], "by_temperature_w_per_m_k": {"100 K": 0.365, "150 K": 0.503, "200 K": 0.604, "250 K": 0.674, "300 K": 0.724, "400 K": 0.784, "500 K": 0.817, "600 K": 0.837}}, "dielectric_response": {"method": "Perturbation theory in r²SCAN+rVV10 by our DFT code, on a shifted 2×2×2 mesh, with the ions' part from the harmonic modes at Γ. One soft mode can dominate that part in a cell.", "known_error": "These weren't themselves checked against measurements. In 356 oxide cells both constants were a median 2% above those of a method in VASP, whose static constant erred by about 25% against measured oxides. That one was 1.6 to 1.8 times too high for five of nine films with much La or Zr, and only 0.4 to 0.6 of the four highest measured constants, those of Nb₂O₅, SrTa₂O₆, LaLuO₃ and a bismuth borate.", "electronic_dielectric_constant": 4.18, "static_dielectric_constant": 20.5, "mean_born_charges_e": {"Ba": 2.86, "Hf": 4.85, "O": -2.49, "Zr": 4.94}}, "run_times": ["r²SCAN+rVV10 relaxation, perturbation theory with a field and Allen–Feldman sums in our DFT code (98 atoms): 754 s on 16 vCPUs (AMD EPYC)."]}